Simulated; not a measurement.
{"formula": "ScHCl", "space_group": "R-3m", "property": "orbital make-up of the electronic states", "method": {"name": "r²SCAN+rVV10, with Löwdin's projections of the states", "program": "our DFT code", "known_error": "In our tests on 61 crystals, our DFT code and VASP agreed within 0.05 eV on a centre and 1 point on a share nine times in ten, but another choice of orbitals often changes a share by 10 to 60% of itself, and typically moves a centre by 0.1 eV, or by 0.3 for an early metal's d and 0.7 for a metal's p."}, "notes": ["Our DFT code projects the states on free atoms' orbitals, made orthogonal by Löwdin's method, and our own script averages over energy, so counts and shares are approximate.", "A shell's centre is the mean energy of the middle 80% of its filled states, over all its element's atoms, and its marks are the means around their 10% and 90% points. Its count includes its share of the bonds, so a formally empty shell has one too.", "Energies are from the Fermi level, and states are counted down to −12 eV, or −17 for Sc 3d and Cl 3p. A shell may have gaps between its marks, so its centre is a mean and needn't be a level. Weight in a distant band can pull a mark far out, and the centre too.", "Densities of states are of both spins, and are converged to about 5%, except beside narrow peaks and in dips. Those at the Fermi level are averaged over about 0.1 eV, so beside a steep edge they take in its tail.", "The rest of the states lies in shells that aren't named, such as most elements' outer s, or in no orbital, as between the atoms. Most metals' empty p shells aren't projected on, so their neighbours' counts and shares take in part of that weight.", "The d shell of Sc is wide enough to take in part of the neighbours' states, so its weight in the filled states and at the Fermi level can be too high."], "structure": {"cell": {"a": 3.474, "c": 26.338}, "sites": [["Sc", "6c", 0, 0, 0.119], ["H", "6c", 0, 0, 0.195], ["Cl", "6c", 0, 0, 0.3912]], "relaxed_in": "r²SCAN+rVV10", "starting_structure": "a calculated one from the Materials Project"}, "values": {"filled_shells": {"Sc 3d": {"electrons_per_atom": 1.8, "centre_eV": -3.88, "lower_mark_eV": -7.1, "upper_mark_eV": -0.9}, "H 1s": {"electrons_per_atom": 1.2, "centre_eV": -6.52, "lower_mark_eV": -8.2, "upper_mark_eV": -5.2}, "Cl 3p": {"electrons_per_atom": 5.4, "centre_eV": -6.13, "lower_mark_eV": -7.5, "upper_mark_eV": -5.2}}, "states_at_the_fermi_level_per_eV_per_atom": 0.2, "mean_states_per_eV_per_atom_in_ranges_from_the_fermi_level": {"−1.5 to 0 eV": 0.096, "−0.3 to 0 eV": 0.077, "0 to 0.3 eV": 0.29, "0 to 1.5 eV": 0.7}, "shares_at_the_fermi_level_percent": {"Sc 3d": 94, "Cl 3p": 2, "the rest": 4}, "states_at_the_fermi_level_per_eV_per_atom_of_its_element": {"Sc 3d": 0.55, "H 1s": 0.001, "Cl 3p": 0.01}}, "ground_state": {"method": "r²SCAN+rVV10", "program": "our DFT code", "energy_above_hull_meV_per_atom": 0, "magnetic_order": "none"}, "notes_on_the_results": {"notes": ["Within 1.5 eV of the Fermi level the density of states, per eV and atom and averaged over about 0.1 eV, is highest (1.21) at +0.85 eV. It stays above half of that from +0.38 to +1.13 eV. Within 1.5 eV of the Fermi level it is lowest (0.049) at −0.25 eV."]}, "run_times": {"this_property": ["Our DFT code, r²SCAN+rVV10 single point with density of states (6 atoms, 12×12×12 k-mesh, 22×22×22 k-mesh for the density of states): 18 s on 16 vCPUs (AMD EPYC)."]}}